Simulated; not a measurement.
{"formula": "V9O22", "space_group": "P2_1/m", "property": "magnetic moments under pressure", "method": {"name": "r²SCAN+U (U = 1 eV on V), from cells of slightly less and more volume with the shape and atoms relaxed, at 0 K", "program": "dft", "known_error": "In our tests of r²SCAN on three strongly magnetic metals, the net moment's fall with pressure was within 12% of the measured one in two of them, but three times too small in YFe₂, and in 29 crystals whose d ln m/d ln V was 1 or more, another meta-GGA found no magnetic order in half, and typically differed by a factor of two in the rest."}, "notes": ["The remaining notes are on the crystal's structure and ground state.", "r²SCAN+U can choose the wrong magnetic order, or give one to a crystal that really has none.", "A U can give moments to a compound with one d electron that really has none, as it does the metal SrVO₃, and VO₂, whose ions really pair."], "caution": "The crystal's structure or ground state is in some doubt; see the notes after the results.", "structure": {"cell": {"a": 10.138, "b": 3.586, "c": 21.402, "beta": 102.27}, "sites": [["V", "2e", 0.0348, 0.25, 0.438], ["V", "2e", 0.0373, 0.25, 0.8684], ["V", "2e", 0.2018, 0.25, 0.187], ["V", "2e", 0.1903, 0.25, 0.7534], ["V", "2e", 0.2262, 0.25, 0.5917], ["V", "2e", 0.3519, 0.25, 0.0713], ["V", "2e", 0.3801, 0.25, 0.4722], ["V", "2e", 0.3878, 0.25, 0.9065], ["V", "2e", 0.5503, 0.25, 0.2173], ["O", "2e", 0.001, 0.25, 0.5467], ["O", "2e", 0.0048, 0.25, 0.156], ["O", "2e", 0.0325, 0.25, 0.7477], ["O", "2e", 0.0586, 0.25, 0.9425], ["O", "2e", 0.06, 0.25, 0.3686], ["O", "2e", 0.1943, 0.25, 0.0647], ["O", "2e", 0.2088, 0.25, 0.4885], ["O", "2e", 0.208, 0.25, 0.8547], ["O", "2e", 0.2111, 0.25, 0.673], ["O", "2e", 0.2318, 0.25, 0.2612], ["O", "2e", 0.355, 0.25, 0.3981], ["O", "2e", 0.3599, 0.25, 0.9793], ["O", "2e", 0.3742, 0.25, 0.1678], ["O", "2e", 0.3833, 0.25, 0.595], ["O", "2e", 0.4188, 0.25, 0.801], ["O", "2e", 0.5264, 0.25, 0.2868], ["O", "2e", 0.5796, 0.25, 0.5043], ["O", "2e", 0.5862, 0.25, 0.1091], ["O", "2e", 0.589, 0.25, 0.9251], ["O", "2e", 0.7526, 0.25, 0.2342], ["O", "2e", 0.83, 0.25, 0.421], ["O", "2e", 0.8354, 0.25, 0.8358]], "relaxed_in": "r²SCAN+U (U = 1 eV on V)", "starting_structure": "a calculated one from the Materials Project"}, "values": {"log_moment_slope_with_log_volume": -0.02, "hydrostatic_bulk_modulus_GPa": 61.8}, "ground_state": {"method": "r²SCAN+U", "program": "dft", "energy_above_hull_meV_per_atom": 32, "magnetic_order": "ferromagnetic", "kind_of_order_is_decided_in_this_method": false}, "notes_on_the_results": {"notes": ["With 2% less and more volume (steps of 0.02 in ln V), and the shape and atoms relaxed, in the same magnetic order, the pressure changes by +1.34 and −1.13 GPa, which is a bulk modulus of 61.8 GPa. Each 1% of volume changes a by 0.34%, b by 0.03% and c by 0.64%, and the angles too.", "The integral of the spin density's size, which is 0.06 μB per atom, changes by 0.00% when squeezed and by −0.08% when stretched, so d ln m/d ln V is −0.02. The net moment doesn't change.", "The remaining notes are on the crystal's structure and ground state.", "The magnetic order is undecided, since the lowest states are too close to rank with confidence.", "The ground state's Fermi level lies about 0.8 eV above a gap of about 1.0 eV, with 2 electrons between them for every 62 atoms.", "The crystal comes out as a metal with its U, which suits insulators: a U favours moments, and an order of charges or orbitals that would open a gap can be missed."]}, "run_times": {"this_property": ["r²SCAN+U relaxation in a fixed cell, 7 runs (62 atoms, 140 k-points, spin-polarised): from 3.3 min (2 steps) to 16 min (6 steps) on 16 vCPUs, summing to 62 min."]}}